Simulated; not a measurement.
{"formula": "ScGeSbO6", "space_group": "P4_2nm", "property": "point defect", "of": {"defect": "F on O's site", "site": ["O", "4c", 0.2069, 0.2069, 0.8257]}, "method": {"name": "HSE06 supercell at one k-point, with the atoms held where r²SCAN left them after a search in PBEsol, and corrected for its size", "program": "VASP 6.6.1, with our DFT code for the band gap and the permittivities, and pydefect 0.10.1 for the correction"}, "notes": ["VASP then ran HSE06 on four of the defect's structures and on the perfect cell, with the atoms held. Those are the states that were stable in r²SCAN or might become so, and the hybrid hasn't tested any other charge. The valence-band top is the perfect cell's highest level, moved by r²SCAN's step from its k-point to the true top, and the gap of 3.8 eV is HSE06's by our DFT code. These values leave out spin–orbit coupling, which hardly changes the ground state's gap.", "Only the nearest neighbours are listed, so longer bonds may be left out.", "The remaining notes are on the crystal's structure and ground state.", "The gap in r²SCAN is typically 20 to 30% too narrow, by our tests."], "caution": "Some of these results are doubtful; see the notes after them.", "values": {"host_band_gap_eV": 3.79, "stable_charges": null, "transition_levels": [{"charges": "+1/-1", "above_valence_band_eV": null, "below_conduction_band_eV": null}]}, "structure": {"cell": {"a": 4.631, "c": 9.16}, "sites": [["Sc", "2a", 0, 0, 0], ["Ge", "2a", 0, 0, 0.332], ["Sb", "2a", 0, 0, 0.6668], ["O", "4c", 0.184, 0.184, 0.4934], ["O", "4c", 0.1955, 0.1955, 0.1784], ["O", "4c", 0.2069, 0.2069, 0.8257]], "relaxed_in": "r²SCAN", "starting_structure": "a calculated one from the Alexandria database"}, "ground_state": {"method": "r²SCAN", "program": "our DFT code", "energy_above_hull_meV_per_atom": 48, "magnetic_order": "none"}, "notes_on_the_results": {"notes": ["Charges from +1 to −1 were calculated, in a supercell of 90 atoms whose images lie 10.3 Å apart. There, at one mean-value k-point, away from Γ, VASP relaxed 13 defect structures with PBEsol, and then, with r²SCAN, the best at each charge that the defect held. A relaxation stops, often at its first step in the second functional, once it is predicted to gain under 4 meV more in the first or 8 meV in the second, and that gain is counted. One that runs out of steps may have up to 50 meV left. The size correction (after Kumagai and Oba) uses a static permittivity of 12.4 to 14.9 by axis. Of three sites it is on the one that is lowest at a charge of +1, by 0.11 and 0.20 eV in PBEsol. Its other charges were started only there, and on another site its levels may differ.", "As the Fermi level rises through the gap, the defect's charge seems to go from +1 to −1. (+1/−1) isn't settled: at a charge of 0, the study in r²SCAN, with self-interaction taken out, traps its electron, and the hybrid binds it less than that study does, and by under 0.6 eV if at all, on a structure from that study. Whatever that state's energy, the charges +1 and −1 cross 3.37 eV above the valence-band top and 0.42 eV below the conduction-band bottom, so the donor level is at least that deep. The charge of −1 may not be stable at all, since the state at a charge of 0 may lie lower.", "Counting from the valence-band top, the study from r²SCAN's energies, in the same gap, has (+1/0) at 3.10 eV; (0/−1) unsettled at 3.66 eV. That study's energy at a charge of 0 isn't plain r²SCAN's, whose self-interaction tends to spread a carrier. The trapped electron's energy is taken from its orbital, as calculated in the same structure without that carrier. Not all of that study's levels are settled.", "At a charge of +1, it has 1 Sb at 2.10 Å, 1 Ge at 2.16 Å and 1 Sc at 2.18 Å, where O had 1 Ge at 1.92 Å, 1 Sb at 1.99 Å and 1 Sc at 2.09 Å. At a charge of −1, it has 1 Ge at 1.89 Å and 1 Sc at 2.06 Å, where O had 1 Ge at 1.92 Å, 1 Sb at 1.99 Å and 1 Sc at 2.09 Å (of which 1 Sb is now 2.54 Å away), and lies 0.6 Å off the site.", "With self-interaction taken out, the study in r²SCAN traps an electron 0.69 eV from the conduction-band bottom, at a charge of 0. Methods can differ by half an eV or more on such a carrier, even on one structure.", "These further numbers aren't settled. A state at a charge of 0 isn't counted, since a carrier is bound less than in r²SCAN with its self-interaction taken out. If it is counted, then by HSE06's own states, at +1, 0 and −1, the metastable (+1/0) lies 0.21 eV below the conduction-band bottom.", "HSE06 often makes so wide a gap too narrow, by a few tenths of an eV or, in the widest, by over 2 eV, so levels may lie further from one edge or both than is given, and one just inside the true gap may be missed.", "The remaining notes are on the crystal's structure and ground state.", "The crystal lies 48 meV per atom above another structure of this formula, one from our own calculations in space group P321."], "on_the_method": {"known_error": "Twenty donors' levels were 0.13 eV from measured ones on average, but the eight deeper than 0.1 eV were 0.3 off and the worst 1.2."}}, "run_times": {"this_property": ["Our DFT code, r²SCAN single point (18 atoms, 75 k-points): 6 s on 4 vCPUs (AMD EPYC).", "Our DFT code, HSE06 single point (18 atoms, 75 k-points): 30 s on 16 vCPUs (AMD EPYC).", "Our DFT code, r²SCAN single point with band energies (18 atoms, 128 k-points, bands at 4 k-points): 9 s on 4 vCPUs (AMD EPYC).", "Our DFT code, r²SCAN DFPT Γ-point phonons, permittivity and Born charges with their ground state (18 atoms, 64 k-points, further k-points of its own for the field's response): 41 s on 16 vCPUs (AMD EPYC).", "pydefect, finite-size charge corrections, 18 runs: 2 to 3 s each on 4 vCPUs, summing to 38 s.", "Its runs, timed or not, include those on the perfect crystal, and the semilocal search for the defect's structures."]}}